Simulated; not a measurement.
{"formula": "Ba3CdTa2O9", "space_group": "P-3m1", "property": "self-trapping of a carrier as a small polaron", "of": {"carrier": "electron"}, "method": {"name": "r²SCAN supercell at one k-point, searched from several distortions in PBEsol, with the carrier's self-interaction avoided by taking its energy from an orbital of the distorted, neutral cell and its forces from a run with a twentieth of it, and corrected for the cell's size", "program": "VASP 6.6.1, with our DFT code for the permittivities, and pydefect 0.10.1 for the correction", "known_error": "In 34 cases in oxides and halides, of which only three were free holes, it agreed with measurement on whether a carrier traps itself."}, "notes": ["The supercell has 90 atoms, and its images lie 10.2 Å apart. In that cell, at one mean-value k-point, away from Γ, VASP relaxed two starting distortions with PBEsol, and then with r²SCAN the two lowest that stayed localised. In r²SCAN, at that k-point, the undistorted cell's lowest empty orbital is 81% on Ta, 10% on O and 8% on Ba, counting only what lies within spheres about the atoms, which would miss much of it if it is s-like. The electron's level is the energy of the lowest empty orbital of the distorted, neutral cell.", "The remaining notes are on the crystal's structure and ground state.", "In a wide-gap oxide of Ti, V, Nb, Ta, Mo or W, the gap in r²SCAN is typically 0 to 15% below the measured edge of absorption, by our tests.", "With spin–orbit coupling a gap in r²SCAN is usually too narrow, so it needn't be nearer the real one than the gap without."], "caution": "Some of these results are doubtful; see the notes after them.", "structure": {"cell": {"a": 5.885, "c": 7.273}, "sites": [["Ba", "1a", 0, 0, 0], ["Ba", "2d", "1/3", "2/3", 0.3369], ["Cd", "1b", 0, 0, 0.5], ["Ta", "2d", "1/3", "2/3", 0.832], ["O", "3e", 0.5, 0, 0], ["O", "6i", 0.1767, 0.8233, 0.6864]], "relaxed_in": "r²SCAN", "starting_structure": "a calculated one from the Materials Project"}, "values": {"trapping_energy_eV": null}, "ground_state": {"method": "r²SCAN", "program": "our DFT code", "energy_above_hull_meV_per_atom": 0, "magnetic_order": "none"}, "notes_on_the_results": {"notes": ["The numbers below aren't settled, and the electron may not be trapped at all, since it is spread over many atoms, and bound only by the correction for the cell's size.", "The electron traps itself, and gains 0.24 eV over a free one at the conduction-band bottom. Its level lies 0.85 eV below that edge, and the distortion costs 0.61 eV of that. In this small cell the electron spread out before the atoms had come to rest. These numbers are for a structure that is still too strongly distorted, since the search began by artificially increasing the electron's pull on the atoms. So the true gain may be a little larger, and the level is probably some tenths of an eV shallower.", "24% of its orbital is on one Ta, with 53% in all on five more Ta, up to 5.9 Å away. The first Ta's 6 bonds to O, of 1.92 to 2.09 Å, change by between −0.01 and +0.04 Å.", "These energies already include pydefect's correction for the cell's small size, mostly for the ions' polarisation beyond it. It lowers the electron's energy by 0.33 eV and deepens its level by 0.64 eV, but those parts depend on the supercell, and only the totals belong to the crystal. The correction uses a high-frequency permittivity of 4.3 to 4.4 by axis, and a static permittivity of 32 to 52 by axis.", "The other starting structure left the electron on and around one Ta (one with 6 O neighbours) but with another distortion, 0.08 eV higher (too little to tell which is truly lower). Spin–orbit coupling is left out, which on Ta could change the trapping energy by a tenth of an eV or more.", "Hopping barrier: not settled, since at a hop's midpoint the carrier spreads too far for this cell to show whether it is still bound."]}, "run_times": {"this_property": ["Our DFT code, r²SCAN single point (15 atoms, 4×4×4 k-mesh): 4 s on 4 vCPUs (AMD EPYC 9R45).", "Our DFT code, r²SCAN DFPT Γ-point phonons, permittivity and Born charges with their ground state (15 atoms, 4×4×4 k-mesh, further k-points of its own for the field's response): 34 s on 16 vCPUs (AMD EPYC).", "pydefect, finite-size charge corrections, 4 runs: 2 to 3 s each on 4 vCPUs (AMD EPYC), summing to 10 s."]}}